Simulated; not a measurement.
{"formula": "CrMnRu2", "space_group": "Amm2", "property": "Mössbauer parameters", "of": {"nucleus": "99Ru"}, "method": {"name": "r²SCAN", "program": "dft", "known_error": "In our tests its isomer shifts missed 11 measured ones by 0.06 mm/s on average, of a range of 1.9."}, "notes": ["The parameters are for atoms at rest. Velocities are for the γ ray of 89.4 keV. The coupling is eQVzz, for the excited level's tabulated quadrupole moment Q of +231 mb (Stone, IAEA, INDC(NDS)-0833, 2021). A site's number counts its element's sites in the structure's order.", "The hyperfine field rests on the calculated magnetic order, leaves out its orbital and dipolar parts, which can be as large, and isn't given as a value. In our tests on two oxides, with parallel spins, it was 0.9 and 2.9 times the measured one.", "The isomer shift is against Ru metal, from the density at the nucleus by a straight line that is fitted to the measured shifts of 11 sites. Four of those are complex ions, which we calculated in salts of our own choice. We haven't compared this nucleus's calculated couplings with measured ones.", "The gradients are those of the magnetic state, whose order, uneven filling of the orbitals or slight distortion can give a site a gradient or an asymmetry that the structure's symmetry forbids.", "The remaining notes are on the crystal's structure and ground state.", "r²SCAN puts the magnetic metals Cr, Fe and Co too low in energy beside many of their compounds, so one that has been made can seem unstable, most of all where that element is among its competing phases.", "r²SCAN can give a metal moments that are too large, or that the real one lacks, and can choose the wrong order."], "caution": "The crystal's structure or ground state is in some doubt; see the notes after the results.", "values": {"sites": {"Ru1": {"isomer_shift_mm_per_s": -0.02, "quadrupole_coupling_mm_per_s": -0.08, "Vzz_1e21_V_per_m2": -1.08, "asymmetry": 0.15, "Vzz_axis": "towards a neighbouring Ru", "contact_hyperfine_field_T": null}, "Ru2": {"isomer_shift_mm_per_s": -0.01, "quadrupole_coupling_mm_per_s": 0.15, "Vzz_1e21_V_per_m2": 1.97, "asymmetry": 0.32, "Vzz_axis": "at 19° to its shortest bond (to Mn)", "contact_hyperfine_field_T": null}}, "mean_isomer_shift_mm_per_s": -0.01}, "structure": {"cell": {"a": 4.063, "b": 2.662, "c": 9.849}, "sites": [["Cr", "2a", 0, 0, 0], ["Mn", "2b", 0.5, 0, 0.131], ["Ru", "2a", 0, 0, 0.7468], ["Ru", "2b", 0.5, 0, 0.3832]], "relaxed_in": "r²SCAN", "starting_structure": "a calculated one from the Alexandria database"}, "ground_state": {"method": "r²SCAN", "program": "dft", "energy_above_hull_meV_per_atom": 141, "magnetic_order": "antiferromagnetic"}, "notes_on_the_results": {"notes": ["At Ru1 the calculation gives a contact hyperfine field of size 7.2 T.", "At Ru2 the calculation gives a contact hyperfine field of size 5.1 T.", "By Löwdin's projections, Ru1's d orbitals hold 7.36 electrons, and dxy + dx²−y² − (dxz + dyz)/2 − dz² is +0.11, with z along the axis of Vzz; Ru2's d orbitals hold 7.34 electrons, and dxy + dx²−y² − (dxz + dyz)/2 − dz² is −0.02, with z along the axis of Vzz. These counts move charge from anions to cations, so they compare only between sites with like neighbours, and to about 0.03 electron. A positive imbalance makes Vzz more positive, but uneven p orbitals, which aren't counted, often outweigh it.", "The remaining notes are on the crystal's structure and ground state.", "Another structure of this formula, one built by analogy with a form of VMnRu₂, in space group Fm-3m, lies 31 meV per atom below the crystal.", "In its magnetic order, a distortion strains the crystal by up to 0.3% and shifts atoms by up to 0.07 Å, which is averaged out in the structure that is given."]}, "run_times": {"this_property": ["r²SCAN single point with electric field gradients, 2 runs (8 atoms, spin-polarised): 53 s (1,728 k-points) and 5.9 min (3,520 k-points) on 16 vCPUs.", "r²SCAN single point (8 atoms, 780 k-points, spin-polarised): 80 s on 16 vCPUs (Intel Xeon).", "Together these used 2.2 vCPU-hours."]}}